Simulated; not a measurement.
{"material": "amorphous SiO₂/largely crystalline HfO₂ with an oxide layer of 50% Tl and 50% Y", "family": "dipole layers between amorphous silica and largely crystalline hafnia", "design": {"dopant": "Y", "codopant": "Tl", "share": 50}, "added_cations_1e14_per_cm2": {"Tl": 3.63, "Y": 3.63}, "method": "Learned potentials made this structure. NEP89 quenched the two films, and PET-MAD relaxed them, and then, with every mass set to 25 u, melted the middle of the stack at 5000 K, held it at 3200 K for 4.5 ps, cooled it to 1400 K in 9 ps and then to 100 K, and relaxed it. r²SCAN at 500 eV (PAW, Γ point, dipole correction) then relaxed it for up to 12 steps, towards 0.12 eV/Å. Atoms tagged 0 stayed where the potentials put them, and those tagged 2 moved as one body. The undoped stacks' and crystalline oxides' values were calculated beforehand in the DFT code, with the same PAW files. A threshold shift is the vacuum step of a blank, which is the same stack with a layer of HfO₂, less this stack's.", "check_against_measurements": "This method missed its check: for six elements, differences between mean shifts were 0.32 V off, where 0.25 was allowed and predicting no change gives 0.44. That supports a large change's direction, and not its size. The other quantities are unchecked. No measured shift was compared for Tl. Measured with Y alone, in other stacks: −0.14 V for 0.1 nm of its oxide, and −0.22 V for 0.7 nm (Zheng et al., IEEE Transactions on Electron Devices, 2022).", "limits": "There is no silicon channel, gate metal or fixed charge, and the layer was put at the interface by hand. The potentials have no explicit long-range electrostatics. PET-MAD's energies favour large dipoles more than r²SCAN's do, so it probably exaggerates differences between layers. The slab's free faces can set its gap. The melt's height is fixed by an assumed volume for each oxide, which the added thickness mostly repeats.", "note": "This is one small glass. Its step scatters from glass to glass by 0.6 to 1.2 V, depending on the layer, so only the mean of many is a prediction. A state's shares are as the DFT code divides it among the atoms, and another division would give other shares.", "zero_of_the_shifts": "The blank only adds HfO₂ to HfO₂, which should shift nothing, yet its vacuum step lies 0.26 ± 0.05 V from that of the stack with no layer, for an unknown cause. So the zero of these shifts is unsure by about that much, and those from the blank were mostly more negative than the measured ones.", "threshold_shift_of_all_cells_V": {"mean": -0.823, "standard_error": 0.08, "cells": 124, "mean_from_the_stack_with_no_layer": -0.56}, "r2SCAN": {"vacuum_step_hafnia_less_silica_eV": -0.755, "slab_gap_eV": 3.173, "highest_filled_state_shares": {"O": 0.75, "Si": 0.0, "Hf": 0.03, "Tl": 0.19, "Y": 0.02}, "lowest_empty_state_shares": {"O": 0.28, "Si": 0.01, "Hf": 0.03, "Tl": 0.66, "Y": 0.02}, "threshold_shift_V": -1.07, "largest_force_left_eV_per_angstrom": 0.089, "dopants": {"Tl": {"effective_coordination_number": 2.02, "oxygen_bond_angstrom": 2.475, "share_of_its_oxygens_on_Si": 0.0, "share_of_its_oxygens_on_Hf": 0.78}, "Y": {"effective_coordination_number": 5.19, "oxygen_bond_angstrom": 2.254, "share_of_its_oxygens_on_Si": 0.12, "share_of_its_oxygens_on_Hf": 0.75}}, "Si_O_Si_bridges": 47, "oxygens_on_one_Si": 2, "O_O_bonds": 0}, "structure_from_the_learned_potentials": {"cell_angstrom": [10.5, 10.5, 29.0], "elements": "O Si O O O O O O Si Si O O O Si O O O Si O O Si O O O Si Si O Si Si Si Si O O O O O O Si Si O Si O Si O O O O O Si Si O O O Si O O O Si O O Si O Si O O Si Si O O O O O Hf O O O Hf O O O O O O O O O Hf O Hf O O O O O O O Hf O O O O O Hf O Hf O O O Hf O Hf Hf Hf O O O Hf O Hf Hf O O O Hf Hf O Hf O Hf O O Hf O O O Hf O Hf Hf Hf O Hf O O O Tl O Y O Y O Y O Y Tl Tl Tl O O O", "tags": "1100001100011111010100011011000110001000100101011100010010010101011010002121112222112222121221221112211112122222121211112112212221221111121221111111111111111111", "positions_angstrom": [[0.452, 4.18, 11.81], [0.767, 1.128, 9.138], [7.84, 9.416, 5.579], [8.157, 5.403, 7.369], [1.144, 0.239, 5.826], [3.814, 4.537, 5.567], [6.834, 8.746, 10.147], [6.86, 0.893, 9.581], [5.002, 1.686, 6.102], [2.759, 5.348, 6.529], [5.724, 2.92, 5.356], [4.764, 1.474, 12.133], [4.661, 10.158, 10.102], [4.534, 10.4, 11.717], [6.267, 6.83, 12.0], [3.702, 6.411, 12.434], [7.448, 3.324, 8.877], [9.666, 5.092, 11.264], [1.737, 1.59, 7.948], [3.008, 10.033, 12.23], [8.158, 5.497, 5.741], [0.932, 2.723, 5.628], [3.029, 6.828, 5.948], [9.382, 5.031, 9.68], [9.788, 8.228, 11.62], [9.995, 9.21, 8.632], [9.777, 8.542, 10.056], [1.233, 2.82, 11.423], [6.322, 9.556, 6.145], [4.019, 7.942, 6.563], [8.679, 4.283, 8.419], [5.048, 5.748, 10.0], [10.121, 6.638, 11.794], [1.177, 5.092, 6.428], [6.14, 9.698, 7.763], [0.122, 8.522, 5.583], [1.072, 1.422, 12.345], [4.744, 5.787, 8.425], [5.435, 4.437, 5.81], [9.903, 0.354, 8.681], [4.967, 5.838, 11.661], [5.652, 0.36, 5.485], [0.051, 3.935, 6.206], [5.107, 4.235, 12.138], [9.838, 3.474, 7.601], [5.072, 2.856, 9.944], [8.956, 8.503, 7.619], [1.52, 0.076, 10.154], [1.485, 10.422, 11.76], [6.229, 2.277, 8.989], [4.578, 7.365, 8.0], [5.369, 8.294, 5.732], [9.338, 4.465, 5.252], [6.75, 8.349, 11.729], [8.583, 6.984, 5.341], [2.973, 9.179, 6.473], [0.501, 2.442, 10.026], [1.333, 9.26, 6.43], [5.412, 1.902, 7.647], [2.826, 3.087, 11.336], [9.041, 8.372, 5.997], [5.683, 9.433, 12.402], [1.845, 1.586, 6.328], [8.305, 8.502, 12.282], [5.596, 4.886, 7.372], [4.449, 2.931, 11.422], [6.117, 9.961, 9.345], [3.397, 1.702, 5.919], [0.429, 9.254, 12.26], [3.217, 5.222, 8.112], [0.969, 8.95, 7.987], [6.674, 5.241, 5.112], [6.506, 7.742, 23.462], [9.742, 3.344, 15.176], [10.462, 6.004, 23.836], [6.909, 4.06, 18.036], [0.571, 4.414, 16.298], [6.657, 2.526, 20.087], [2.404, 9.5, 23.883], [5.209, 9.491, 23.832], [2.723, 4.244, 22.059], [0.003, 4.255, 21.872], [1.433, 5.724, 19.53], [8.443, 4.678, 12.18], [2.405, 5.994, 23.876], [7.979, 0.745, 22.071], [6.505, 0.743, 23.459], [7.651, 9.496, 23.888], [0.19, 4.221, 19.846], [0.01, 0.746, 21.875], [1.666, 7.892, 18.277], [10.455, 2.507, 23.826], [2.728, 0.745, 22.067], [4.224, 7.874, 18.163], [5.26, 7.736, 21.874], [7.981, 7.749, 22.078], [2.818, 9.507, 18.739], [4.115, 2.437, 20.164], [1.379, 2.573, 19.746], [5.252, 4.241, 21.866], [2.399, 2.499, 23.877], [4.133, 9.506, 20.255], [5.511, 0.764, 19.732], [6.786, 7.637, 18.028], [8.055, 2.458, 18.611], [0.011, 7.761, 21.883], [6.618, 9.49, 19.765], [7.975, 4.251, 22.066], [3.843, 5.994, 22.349], [7.646, 2.496, 23.877], [9.093, 5.999, 22.362], [1.255, 4.248, 23.455], [2.977, 6.169, 18.356], [5.258, 0.738, 21.871], [9.39, 9.52, 20.208], [5.208, 5.987, 23.827], [5.612, 7.664, 19.751], [9.338, 0.763, 18.159], [7.941, 9.56, 18.135], [0.165, 7.836, 19.743], [5.204, 2.494, 23.824], [4.999, 6.175, 15.474], [6.633, 5.912, 19.915], [1.261, 7.749, 23.465], [1.256, 0.748, 23.46], [9.74, 4.014, 18.087], [3.844, 9.495, 22.354], [7.651, 5.992, 23.886], [9.088, 2.5, 22.352], [1.623, 0.563, 18.192], [10.461, 9.507, 23.846], [3.839, 2.495, 22.348], [9.347, 2.467, 20.228], [1.877, 3.013, 16.82], [6.833, 0.942, 18.143], [2.858, 2.322, 18.398], [4.122, 0.662, 18.185], [6.501, 4.244, 23.454], [0.178, 0.685, 19.709], [9.097, 9.5, 22.366], [2.729, 7.747, 22.07], [5.496, 4.244, 19.719], [9.302, 5.914, 16.197], [1.393, 9.516, 20.17], [3.521, 8.546, 15.313], [2.543, 0.115, 15.152], [9.456, 6.019, 20.157], [3.012, 6.538, 14.553], [7.37, 9.428, 16.275], [9.302, 5.141, 14.11], [0.902, 5.394, 14.49], [5.517, 8.121, 16.2], [2.166, 5.757, 16.617], [8.223, 5.963, 18.191], [9.432, 0.998, 15.024], [0.022, 7.987, 15.988], [5.306, 3.862, 15.868], [4.122, 6.067, 20.175], [3.985, 4.242, 18.267], [9.428, 8.013, 18.16]]}, "structure_after_r2SCAN": {"cell_angstrom": [10.5, 10.5, 29.0], "elements": "O Si O O O O O O Si Si O O O Si O O O Si O O Si O O O Si Si O Si Si Si Si O O O O O O Si Si O Si O Si O O O O O Si Si O O O Si O O O Si O O Si O Si O O Si Si O O O O O Hf O O O Hf O O O O O O O O O Hf O Hf O O O O O O O Hf O O O O O Hf O Hf O O O Hf O Hf Hf Hf O O O Hf O Hf Hf O O O Hf Hf O Hf O Hf O O Hf O O O Hf O Hf Hf Hf O Hf O O O Tl O Y O Y O Y O Y Tl Tl Tl O O O", "tags": "1100001100011111010100011011000110001000100101011100010010010101011010002121112222112222121221221112211112122222121211112112212221221111121221111111111111111111", "positions_angstrom": [[0.482, 4.179, 11.835], [0.774, 1.129, 9.149], [7.84, 9.416, 5.579], [8.157, 5.403, 7.369], [1.144, 0.239, 5.826], [3.814, 4.537, 5.567], [6.902, 8.761, 10.106], [6.885, 0.899, 9.567], [5.002, 1.686, 6.102], [2.759, 5.348, 6.529], [5.724, 2.92, 5.356], [4.809, 1.457, 12.117], [4.691, 10.146, 10.085], [4.583, 10.382, 11.701], [6.423, 6.802, 11.884], [3.922, 6.476, 12.48], [7.448, 3.324, 8.877], [9.666, 5.108, 11.313], [1.737, 1.59, 7.948], [3.059, 10.014, 12.206], [8.158, 5.497, 5.741], [0.932, 2.723, 5.628], [3.029, 6.828, 5.948], [9.328, 4.994, 9.734], [9.846, 8.234, 11.615], [9.995, 9.21, 8.632], [9.812, 8.534, 10.048], [1.28, 2.823, 11.434], [6.322, 9.556, 6.145], [4.019, 7.942, 6.563], [8.679, 4.283, 8.419], [5.077, 5.726, 9.983], [10.202, 6.649, 11.767], [1.177, 5.092, 6.428], [6.14, 9.698, 7.763], [0.122, 8.522, 5.583], [1.133, 1.422, 12.343], [4.744, 5.787, 8.425], [5.435, 4.437, 5.81], [9.903, 0.354, 8.681], [5.095, 5.829, 11.641], [5.652, 0.36, 5.485], [0.051, 3.935, 6.206], [5.186, 4.222, 12.111], [9.838, 3.474, 7.601], [5.073, 2.844, 9.93], [8.956, 8.503, 7.619], [1.538, 0.078, 10.149], [1.536, 10.423, 11.759], [6.235, 2.273, 8.985], [4.578, 7.365, 8.0], [5.369, 8.294, 5.732], [9.338, 4.465, 5.252], [6.833, 8.346, 11.683], [8.583, 6.984, 5.341], [2.973, 9.179, 6.473], [0.535, 2.45, 10.037], [1.333, 9.26, 6.43], [5.412, 1.902, 7.647], [2.87, 3.101, 11.349], [9.041, 8.372, 5.997], [5.747, 9.413, 12.358], [1.845, 1.586, 6.328], [8.368, 8.535, 12.259], [5.596, 4.886, 7.372], [4.491, 2.924, 11.424], [6.147, 9.966, 9.339], [3.397, 1.702, 5.919], [0.48, 9.26, 12.25], [3.217, 5.222, 8.112], [0.969, 8.95, 7.987], [6.674, 5.241, 5.112], [7.226, 7.873, 23.465], [10.384, 3.315, 15.275], [11.182, 6.134, 23.839], [7.604, 4.187, 18.038], [1.248, 4.418, 16.305], [7.364, 2.655, 20.091], [3.124, 9.63, 23.886], [5.929, 9.622, 23.835], [3.442, 4.375, 22.062], [0.723, 4.386, 21.875], [2.21, 5.732, 19.566], [8.574, 4.733, 12.382], [3.124, 6.124, 23.88], [8.698, 0.876, 22.074], [7.224, 0.873, 23.462], [8.37, 9.627, 23.892], [0.882, 4.348, 19.858], [0.729, 0.877, 21.878], [2.355, 7.978, 18.369], [11.174, 2.638, 23.829], [3.448, 0.875, 22.071], [4.905, 7.995, 18.174], [5.979, 7.867, 21.877], [8.701, 7.88, 22.081], [3.502, 9.62, 18.76], [4.822, 2.573, 20.16], [2.069, 2.691, 19.721], [5.972, 4.372, 21.869], [3.118, 2.629, 23.881], [4.833, 9.635, 20.258], [6.208, 0.891, 19.735], [7.464, 7.757, 18.012], [8.748, 2.583, 18.607], [0.731, 7.891, 21.886], [7.31, 9.61, 19.756], [8.695, 4.381, 22.069], [4.562, 6.124, 22.352], [8.365, 2.626, 23.88], [9.813, 6.13, 22.365], [1.975, 4.379, 23.458], [3.665, 6.27, 18.361], [5.978, 0.869, 21.874], [10.081, 9.648, 20.201], [5.927, 6.118, 23.831], [6.306, 7.781, 19.753], [10.029, 0.876, 18.142], [8.604, 9.679, 18.126], [0.828, 7.994, 19.757], [5.923, 2.625, 23.828], [5.522, 6.312, 15.517], [7.353, 6.039, 19.914], [1.98, 7.88, 23.469], [1.975, 0.879, 23.463], [10.441, 4.159, 18.082], [4.564, 9.626, 22.357], [8.37, 6.123, 23.89], [9.808, 2.63, 22.355], [2.315, 0.677, 18.181], [11.18, 9.638, 23.85], [4.559, 2.626, 22.351], [10.046, 2.588, 20.219], [2.639, 3.104, 16.78], [7.526, 1.069, 18.149], [3.563, 2.437, 18.406], [4.818, 0.783, 18.195], [7.22, 4.374, 23.457], [0.877, 0.826, 19.693], [9.817, 9.63, 22.369], [3.449, 7.878, 22.074], [6.203, 4.373, 19.717], [9.864, 5.992, 16.103], [2.082, 9.672, 20.181], [4.119, 8.694, 15.384], [3.052, 0.244, 15.192], [10.183, 6.16, 20.139], [3.52, 6.664, 14.645], [8.011, 9.564, 16.27], [9.934, 5.03, 14.119], [1.551, 5.336, 14.492], [6.117, 8.251, 16.221], [2.709, 5.892, 16.675], [8.911, 6.085, 18.169], [9.822, 0.946, 15.099], [0.612, 8.017, 15.96], [5.962, 4.029, 15.87], [4.844, 6.192, 20.167], [4.694, 4.36, 18.251], [10.111, 8.14, 18.136]]}, "run_times": ["melt and quench of 2 cells with the learned potential PET-MAD, 64 runs (160 atoms): 2,143 to 5,660 s each on 4 vCPUs (AMD EPYC, Intel Xeon).", "r²SCAN relaxation, 124 runs (160 atoms): 97 to 1,588 s each on 16 vCPUs (AMD EPYC, Intel Xeon).", "HSE06 single point, 4 runs (160 atoms): 531 to 1,010 s each on 16 vCPUs (AMD EPYC, Intel Xeon)."]}